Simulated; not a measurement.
{"formula": "BaFe2Se3", "space_group": "Pnma", "property": "sound speeds, the Debye temperature, and rough estimates of the thermal conductivity", "method": {"name": "Christoffel's equation for sound, starting from the crystal as relaxed in rVV10", "program": "VASP 6.6.1", "in_general": "The elastic constants, from strained cells in the ground state's own method, give the speeds and the Debye temperature. Cahill's model gives the conductivity of a glass, and Slack's formula a rough one for the crystal, with no scattering calculated and the anharmonicity guessed from Poisson's ratio. In our test on 51 measured crystals, with r²SCAN's elastic constants, Slack's was typically off by a factor of 2.6, either way. The ground state's own program gives the stresses. Our own scripts fit the elastic constants to them, and apply the published formulas.", "caveats": ["The ground state's runs didn't search the filling of the open d or f shell, so a state of lower energy, perhaps with a gap, may have been missed."]}, "caution": "Some of these results are doubtful; see the notes after them.", "values": {"longitudinal_sound_speed_of_a_polycrystal_in_km/s": null, "shear_sound_speed_of_a_polycrystal_in_km/s": null, "Debye_mean_of_the_sound_speeds_in_km/s": null, "highest_sound_speed_in_any_direction_in_km/s": null, "lowest_sound_speed_in_any_direction_in_km/s": null, "acoustic_impedance_of_a_polycrystal_in_MRayl": null, "Debye_temperature_from_the_elastic_constants_in_K": null, "least_lattice_thermal_conductivity_at_300_K_by_Cahill's_model_in_W/(m_K)": null, "lattice_thermal_conductivity_at_300_K_by_Slack's_formula_in_W/(m_K)": null}, "structure": {"cell": {"a": 11.84, "b": 5.396, "c": 9.218}, "sites": [["Ba", "4c", 0.1815, 0.25, 0.0243], ["Fe", "8d", 0.0082, 0.0011, 0.3508], ["Se", "4c", 0.119, 0.25, 0.5123], ["Se", "4c", 0.3514, 0.25, 0.7355], ["Se", "4c", 0.4006, 0.25, 0.3162]], "relaxed_in": "rVV10", "starting_structure": "a measured one from the Crystallography Open Database"}, "notes_on_the_results": {"notes": ["Sound, from the elastic constants by VASP's rVV10: not settled, since a strained cell's calculation failed."]}, "run_times": {"this_calculation": ["The learned potential PET-OMat, finite-difference Hessian to precondition DFT's relaxation, 5 runs (48 atoms): 16 to 26 s each on 4 vCPUs (AMD EPYC), summing to 1.8 min.", "VASP, rVV10 relaxation in a fixed cell for the elastic constants, unfinished (48 atoms, 81 k-points, spin-polarised): 5.0 h on 32 vCPUs (AMD EPYC).", "Together these used 160 vCPU-hours."]}}